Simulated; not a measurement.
{"formula": "Sr2MgZn3Al4", "space_group": "P-4m2", "property": "Bader charges", "method": {"name": "r²SCAN, with Bader's analysis of the density", "program": "our DFT code", "known_error": "In our tests on over 100 crystals, our DFT code's and VASP's mean charges of an element differed by 0.01 e in the median, and by about 0.3 e at most, in perchlorates, where our DFT code's match a calculation with all the electrons."}, "notes": ["Sites are numbered by element in the order of the structure's list, and are given only where an element's atoms differ by 0.05 e or more.", "A Bader charge is not an oxidation state: in a salt it's usually smaller, and in an alloy it also counts how the atoms share the space.", "Our own script averages the atoms' charges, and gives any maximum of the density on a bond between two like atoms of a non-metal or metalloid to those atoms.", "Electrons between the atoms, as in an electride, count as an atom's unless the density has a maximum there."], "structure": {"cell": {"a": 4.362, "c": 11.368}, "sites": [["Sr", "2g", 0, 0.5, 0.2577], ["Mg", "1a", 0, 0, 0], ["Zn", "1b", 0.5, 0.5, 0], ["Zn", "2g", 0, 0.5, 0.6306], ["Al", "1c", 0.5, 0.5, 0.5], ["Al", "1d", 0, 0, 0.5], ["Al", "2g", 0, 0.5, 0.8567]], "relaxed_in": "r²SCAN", "starting_structure": "a calculated one from the Alexandria database"}, "values": {"mean_charges_e": {"Sr": 1.33, "Mg": 1.4, "Zn": -1.26, "Al": -0.07}, "charges_of_unlike_sites_e": {"Zn1": -0.96, "Zn2": -1.41, "Al1": 0.5, "Al2": 0.5, "Al3": -0.64}, "mean_basin_volumes_Å3": {"Sr": 19.6, "Mg": 7.8, "Zn": 26.4, "Al": 22.6}}, "ground_state": {"method": "r²SCAN", "program": "our DFT code", "energy_above_hull_meV_per_atom": 50, "magnetic_order": "none"}, "run_times": {"this_property": ["Our DFT code, r²SCAN single point with Bader charges (10 atoms, 384 k-points): 22 s on 4 vCPUs (AMD EPYC)."]}}